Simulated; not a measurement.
{"formula": "La4RhIn3", "space_group": "P4/mmm", "property": "plasma frequency and Fermi velocity", "method": {"name": "r²SCAN", "program": "The DFT code and BoltzTraP2 26.3.1", "known_error": "In our tests on 28 metals, its plasma frequencies missed the measured ones by 13% in the median and were mostly too high, most of all in the magnets Fe and FeSn, at 1.7 and 2.6 times the measured."}, "notes": ["BoltzTraP2 interpolated the bands from 588 irreducible k-points. The sums over the Fermi surface are at 300 K, without spin–orbit coupling. The plasma frequency is Drude's, unscreened. All electrons are taken to have one mean free path λ, which isn't calculated. Correlations that make electrons heavier are left out.", "These are the figures of the magnetic order that is given, and can change much with that order."], "caution": "The crystal's structure or ground state is in some doubt; see the notes after the results.", "values": {"plasma_frequency_eV": 3.39, "rms_fermi_velocity_1e5_m_per_s": 4.05, "resistivity_times_mean_free_path_1e-16_ohm_m2": 19.1, "lowest_plasma_frequency_eV": 2.36, "highest_plasma_frequency_eV": 3.8, "resistivity_times_mean_free_path_along_best_axis_1e-16_ohm_m2": 15.3, "resistivity_times_mean_free_path_along_worst_axis_1e-16_ohm_m2": 38.2, "spin_polarisation_of_current_percent": -8}, "structure": {"cell": {"a": 3.624, "c": 17.473}, "sites": [["La", "2g", 0, 0, 0.0989], ["La", "2g", 0, 0, 0.3676], ["Rh", "1c", 0.5, 0.5, 0], ["In", "1d", 0.5, 0.5, 0.5], ["In", "2h", 0.5, 0.5, 0.237]], "relaxed_in": "r²SCAN", "starting_structure": "a calculated one from the Alexandria database"}, "ground_state": {"method": "r²SCAN", "program": "dft", "energy_above_hull_meV_per_atom": 65, "magnetic_order": "ferromagnetic", "kind_of_order_is_decided_in_this_method": false}, "notes_on_the_results": {"notes": ["The plasma frequency is 3.80 eV in the ab plane and 2.36 along c, with a root mean square of 3.39.", "The resistivity times λ is 15.3 × 10⁻¹⁶ Ω m² in the ab plane and 38.2 along c, with a harmonic mean of 19.1.", "The mean plasma frequency is 2.29 eV for the majority spin and 2.49 eV for the minority spin, which add in squares. In these sums the two spins have 0.36 and 0.40 states per eV and atom, with root-mean-square velocities of 3.98 and 4.12 × 10⁵ m/s. With one relaxation time, the current's spin polarisation is 8%, in favour of the minority spin.", "The remaining notes are on the crystal's structure and ground state.", "The magnetic order is undecided, since the lowest states are too close to rank with confidence. DFT often gives a metal weak moments that the real one lacks, so this one's may not be real."]}, "run_times": {"this_property": ["r²SCAN single point with band energies, 7 runs (8 atoms, 392 k-points, spin-polarised): from 31 s (bands at 45 k-points) to 2.1 min (bands at 320 k-points) on 16 vCPUs (Intel Xeon), summing to 9.1 min.", "BoltzTraP2, band interpolation and Boltzmann transport, 4 runs (8 atoms, 16 bands): from 6 s (45 irreducible k-points) to 7 s (588 irreducible k-points) on 4 vCPUs (AMD EPYC), summing to 26 s.", "Together these used 2.5 vCPU-hours."]}}